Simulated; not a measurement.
{"material": "amorphous As₃₂Sb₃₁Te₃₇", "nominal_atomic_percent": {"As": 32.0, "Sb": 31.0, "Te": 37.0}, "how_its_cells_were_made": "A learned potential (a NEP) cooled 6 melts of about 99 atoms (starting temperature 1200 K) at 0.7 to 2.1 K/ps, under 0.3 GPa, and another, PET-MAD, annealed them. VASP, in r²SCAN+rVV10 without spin, then relaxed each glass's atoms and volume at 0 K. The melts were cooled under a load, which was chosen to bring six trial glasses near their measured densities. So fast a quench leaves more disorder than a real glass has, and the composition may really crystallise or unmix.", "cells": 6, "density": {"method": "The volume that VASP's r²SCAN+rVV10 gave after the learned potential's quench.", "known_error": "It was about 4% under the measured density in 32 chalcogenide glasses and films.", "g_per_cm3": 5.66}, "thermal_conductivity": {"method": "Calculated by the harmonic theory of Allen and Feldman, in r²SCAN+rVV10 without spin, by our plane-wave PAW DFT code. That relaxed each cell's atoms again at its volume, to 0.003 eV/Å, and found its force constants by perturbation theory, at 300 eV and Γ. They were interpolated to 4×4×4 wavevectors, with the long-ranged forces of the Born charges. Those forces are left out in cells 1, 2, 5 and 6, and the levels there are smeared by 0.05 eV. A mode's diffusivity sums its couplings to the others by the heat flux, and we gave that sum's delta function a Gaussian's standard deviation of 0.3 to 0.32 meV, which is four spacings of the lower half of the modes. The modes have Bose–Einstein statistics, and the structure is frozen at every temperature. Anharmonicity, the long free paths of sound waves, any electrons' heat and a film's interfaces are left out.", "known_error": "It usually reads low, and it failed its check on changes. For about 35 chalcogenide glasses and films at room temperature, it gave a median of about 0.75 of the measured value, and 0.6 to 1.15 for eight in ten. Most bulk selenides read about 0.7, as did Ge₂Sb₂Te₅, the best-measured film, while one laboratory's films and two Te-rich glasses mostly read high. It followed the changes among bulk Ge–Ga–Se glasses, but among like tellurides it did worse than assuming none. Other temperatures are unchecked, and many such glasses soften or crystallise below 600 K.", "numerical_tests": "In tests on about ten chalcogenide cells, another k-point moved the value at 300 K by up to 4%, and the recommended 500 eV by about 1% at most. Leaving out the Born charges' forces lowered it by 2 to 6%. VASP's force constants, with our own sum, gave 7% more in one cell. Twice the atoms moved GeSe₂'s by −1 ± 3%.", "cautions": ["Some of these results are doubtful; see the notes after them."], "at_300_k_w_per_m_k": 0.151, "its_standard_error_over_the_cells": 0.004, "by_cell_at_300_k_w_per_m_k": {"1": 0.168, "2": 0.145, "3": 0.146, "4": 0.157, "5": 0.152, "6": 0.14}, "thermal_diffusivity_at_300_k_mm2_per_s": 0.12, "by_temperature_w_per_m_k": {"100 K": 0.142, "150 K": 0.148, "200 K": 0.15, "250 K": 0.151, "300 K": 0.151, "400 K": 0.152, "500 K": 0.152, "600 K": 0.152}, "notes_on_the_results": {"cautions": ["In cells 4, 5 and 6, some interpolated modes away from Γ are imaginary, and are left out.", "In cell 5, halving or doubling the Gaussian changes the value at 300 K by 14%.", "In cell 5, halving or doubling the Gaussian changes the value at 100 K by 15%.", "Cell 6: Its response to a field was very uneven, or off by over 10% by the program's estimate, so it was run again without the field."]}}, "minimum_thermal_conductivity": {"method": "Cahill and Pohl's formula, for comparison, with the speeds of sound from Voigt's averages of VASP's r²SCAN+rVV10 elastic constants. For those a learned potential proposed how the ions follow a strain.", "known_error": "It reads high. For about 35 chalcogenides, the value at 300 K was a median 1.3 times the measured one, and 1.1 to 2.1 for eight in ten. Such cells' Young's moduli average about 14% under the measured ones, so the speeds are probably a little low.", "longitudinal_and_transverse_speeds_km_per_s": [2.37, 1.26], "at_300_k_w_per_m_k": 0.27, "at_high_temperature_w_per_m_k": 0.27}, "thermodynamics": {"method": "Our harmonic sums over the same r²SCAN+rVV10 modes of our DFT code, at constant volume.", "known_error": "They weren't checked against measurements. They leave out anharmonicity, expansion, the glass transition and the configurational entropy.", "heat_capacity_j_per_g_k": {"100 K": 0.181, "150 K": 0.204, "200 K": 0.214, "250 K": 0.219, "300 K": 0.222, "400 K": 0.225, "500 K": 0.226, "600 K": 0.227}, "vibrational_entropy_at_300_k_j_per_k_and_mole_of_atoms": 46.6, "zero_point_energy_mev_per_atom": 20.4}, "vibrations": {"method": "Our sums over the same harmonic r²SCAN+rVV10 modes and Allen–Feldman diffusivities of our DFT code, with the cells pooled. A participation ratio is 1 where all atoms share a mode's energy equally.", "known_error": "They weren't checked against measurements. In four cells of various glasses, VASP's wavenumbers agreed within about 5 cm⁻¹ (root mean square). So small a cell describes the lowest band poorly, and overstates a localised mode's participation ratio.", "columns": ["per cent of the modes", "their mean diffusivity in mm²/s", "per cent of the conductivity at 300 K", "their mean participation ratio at Γ", "per cent of the infrared intensity at Γ, by the Born charges of cells 3 and 4"], "by_wavenumber_per_cm": {"0 to 20": [3.0, 0.526, 13.6, 0.36, 1.4], "20 to 40": [11.0, 0.281, 26.4, 0.47, 5.6], "40 to 60": [14.4, 0.198, 24.3, 0.46, 7.8], "60 to 80": [14.0, 0.143, 17.1, 0.46, 10.9], "80 to 100": [9.8, 0.093, 7.6, 0.34, 12.9], "100 to 120": [6.8, 0.06, 3.4, 0.22, 19.2], "120 to 140": [6.4, 0.044, 2.3, 0.18, 14.0], "140 to 160": [9.3, 0.034, 2.6, 0.18, 14.1], "160 to 180": [7.4, 0.023, 1.3, 0.13, 5.5], "180 to 200": [7.2, 0.015, 0.8, 0.1, 4.3], "200 to 220": [4.9, 0.008, 0.3, 0.08, 2.5], "220 to 240": [3.9, 0.005, 0.1, 0.06, 1.2], "240 to 260": [1.8, 0.002, 0.0, 0.05, 0.6], "260 to 280": [0.1, 0.0, 0.0, 0.03, 0.0]}}, "notes_on_the_results": {"remarks": ["2 of the 6 melts showed Bragg peaks at first, and ended amorphous only when cooled again, faster."]}, "run_times": ["r²SCAN+rVV10 relaxation, perturbation theory and Allen–Feldman sums in our DFT code, 4 runs (98 to 101 atoms): 689 to 2,622 s each on 16 vCPUs (AMD EPYC).", "r²SCAN+rVV10 relaxation, perturbation theory with a field and Allen–Feldman sums in our DFT code, 3 runs (98 to 99 atoms): 1,024 to 1,437 s each on 16 vCPUs (AMD EPYC)."]}